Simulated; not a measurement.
{"formula": "Ba3MgSb2O9", "space_group": "P6_3/mmc", "property": "point defect", "of": {"defect": "O vacancy", "site": ["O", "6h", 0.5185, 0.037, 0.25]}, "method": {"name": "HSE06 supercell at one k-point, with the atoms held where r²SCAN left them after a search in PBEsol, and corrected for its size", "program": "VASP 6.6.1, with our DFT code for the band gap and the permittivities, and pydefect 0.10.1 for the correction", "known_error": "Seven anion vacancies' levels were 0.5 eV from measured ones on average."}, "notes": ["Charges from +2 to −2 were calculated, in a supercell of 90 atoms whose images lie 10.1 Å apart. There, at one mean-value k-point, away from Γ, VASP relaxed twelve defect structures with PBEsol, and then, with r²SCAN, the best at each charge that the defect held. A relaxation stops, often at its first step in the second functional, once it is predicted to gain under 4 meV more in the first or 8 meV in the second, and that gain is counted. One that runs out of steps may have up to 50 meV left. The size correction (after Kumagai and Oba) uses a static permittivity of 16 to 20 by axis. Of two sites it is on the one that is lowest at a charge of +2, by 0.20 eV in PBEsol. Its other charges were started only there, and on another site its levels may differ.", "The remaining notes are on the crystal's structure and ground state.", "The gap in r²SCAN is typically 20 to 30% too narrow, by our tests."], "caution": "Some of these results are doubtful; see the notes after them.", "structure": {"cell": {"a": 5.859, "c": 14.459}, "sites": [["Ba", "2b", 0, 0, 0.25], ["Ba", "4f", "1/3", "2/3", 0.0891], ["Mg", "2a", 0, 0, 0], ["Sb", "4f", "1/3", "2/3", 0.6512], ["O", "6h", 0.5185, 0.037, 0.25], ["O", "12k", 0.1692, 0.3384, 0.5837]], "relaxed_in": "r²SCAN", "starting_structure": "a measured one from the Crystallography Open Database"}, "values": {"host_band_gap_eV": 4.82, "stable_charges": [2, 0, -2], "further_charges_may_be_stable": true, "transition_levels": [{"charges": "+2/0", "above_valence_band_eV": 2.69, "below_conduction_band_eV": 2.13}, {"charges": "0/-2", "above_valence_band_eV": 4.05, "below_conduction_band_eV": 0.77}]}, "ground_state": {"method": "r²SCAN", "program": "our DFT code", "energy_above_hull_meV_per_atom": 0, "magnetic_order": "none"}, "notes_on_the_results": {"notes": ["VASP then ran HSE06 on five of the defect's structures and on the perfect cell, with the atoms held. Those are the states that were stable in r²SCAN or might become so, and the hybrid hasn't tested any other charge. The valence-band top is the perfect cell's highest level, moved by r²SCAN's step from its k-point to the true top, and the gap of 4.8 eV is HSE06's by our DFT code. These values leave out spin–orbit coupling, which hardly changes the ground state's gap.", "As the Fermi level rises through the gap, the defect's charge goes from +2 to 0, then −2. (+2/0) lies 2.69 eV above the valence-band top and 2.13 eV below the conduction-band bottom. It takes more than one electron at once, but there the charge +1 lies 0.05 eV higher, so near that a negative U isn't shown. (0/−2) lies 4.05 eV above the valence-band top and 0.77 eV below the conduction-band bottom. It takes more than one electron at once, but there the charge −1 lies 0.02 eV higher, so near that a negative U isn't shown.", "Counting from the valence-band top, the study from r²SCAN's energies, in the same gap, has (+2/+1) at 2.56 eV; (+1/0) at 2.63 eV; (0/−1) at 4.05 eV; (−1/−2) at 4.13 eV.", "At a charge of +2, its 2 nearest Sb (at first 2.07 Å away) move about 0.15 Å outwards. At a charge of 0, its 2 nearest Sb (at first 2.07 Å away) move about 0.05 Å inwards. At a charge of −2, its 2 nearest Sb (at first 2.07 Å away) move about 0.05 Å inwards.", "HSE06 often makes so wide a gap too narrow, by a few tenths of an eV or, in the widest, by over 2 eV, so levels may lie further from one edge or both than is given, and one just inside the true gap may be missed."]}, "run_times": {"this_property": ["Our DFT code, HSE06 single point with band energies (30 atoms, 32 k-points, bands at 1 k-point): 1.9 min on 16 vCPUs (AMD EPYC).", "Our DFT code, r²SCAN single point with band energies (30 atoms, 50 k-points, bands at 4 k-points): 24 s on 4 vCPUs (AMD EPYC).", "Our DFT code, r²SCAN DFPT Γ-point phonons, permittivity and Born charges with their ground state (30 atoms, 32 k-points, further k-points of its own for the field's response): 2.5 min on 16 vCPUs (Intel Xeon).", "pydefect, finite-size charge corrections, 18 runs: 2 to 3 s each on 4 vCPUs (AMD EPYC), summing to 49 s.", "Its runs, timed or not, include those on the perfect crystal, and the semilocal search for the defect's structures."]}}